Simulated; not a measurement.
{"property": "adsorption energy", "adsorbate": "O", "adsorbate_name": "oxygen atom", "adsorbate_formula": "O", "surface": "TiN(111), with a full layer of O in the places of the next N, and H on one O in three", "series": ["Adsorption of single atoms on TiN(111), with a full layer of O in the places of the next N, and H on one O in three, changing the element", "Adsorption of OHx on TiN(111), with a full layer of O in the places of the next N, and H on one O in three, changing the number of H", "Adsorption of O on the metals, nitrides and oxides that meet in selective deposition, changing the surface", "Adsorption of O on TiN(111), changing how the surface is ended"], "definition": "The energy of the slab with one adsorbate, less those of the relaxed clean slab and the free adsorbate, so that a negative one means binding. It has no zero-point, thermal or spin–orbit term.", "method": "Plane-wave PAW DFT, with a dipole correction and Gaussian smearing of 0.2 eV, extrapolated to none. r²SCAN+rVV10 relaxed the slabs at a cutoff of 570 eV with a shifted 2×2 mesh, and their energies are single points with a shifted 3×3 mesh. rev-vdW-DF2, vdW-DF2 and RPBE each relaxed the lowest structure and its references again, with no search of its own (so a looser form may be lower in it) and with the slab scaled to its own lattice, at 510 eV (570 for vdW-DF2). The free adsorbate is in a box, at Γ with 0.01 eV of smearing. The DFT code's cutoffs are the middle of a smooth edge, and its single points have its search for lower electronic states. The slab's runs have no spin, and that with the adsorbate was tested for a magnetic state.", "slab": "The slab was cut from the bulk crystal, with 7 atomic layers, of which 4 are Ti. The lowest 3 are held at the bulk's places. A held layer of O covers its back. Its cell has 48 Ti, 36 N, 24 O and 4 H, and one adsorbate on one side, which is 1.08 per nm².", "search": "The learned potential PET-MAD with D3 and another learned potential proposed poses from 128 starts and 8 further moves. DFT took a few steps in 6 trials, and went on to relax 3. The search didn't look for reactions with the surface or for sites beneath it, which may lie lower. Starts were put in contact, so a barrier may lie between the gas and a structure here.", "known_errors": "This sort of face wasn't checked against measurements. On others r²SCAN+rVV10 mostly bound small adsorbates too strongly, with mean errors of 23% for atoms, radicals and CO on bare metals, 31% for other molecules there and 41% on bare conducting compounds. Against the RPA on its own structures, on Cu, Ru, Mo and TiN, r²SCAN+rVV10 bound molecules more strongly by 0.42 eV on average (44%, in 38 cases), and atoms and radicals by 0.45 eV (12%, in 17). rev-vdW-DF2 did so by 21% and 13%. In 70 random cases, two searches that were at least as thorough as this one differed by over 0.05 eV in five (by up to 1.2 eV, or about 50%), and in a sixth only one of them found a minimum with the molecule whole. So a lower structure is missed in a few per cent or more. In 25 cases, 1.3 to 2 times the area moved the energy by 0.02 eV on average (1%), and 0.19 at most. On ten metallic faces two more held layers moved CO's and O's energies by 0.06 eV on average (2%), and by 0.13 at most.", "notes": ["The full, ordered layer is an idealised ending."], "adsorption_energy_eV": {"r²SCAN+rVV10": -6.28, "rev-vdW-DF2": -6.27, "vdW-DF2": -6.85, "RPBE": -6.19}, "the_same_from_half_of_O2_eV": {"r²SCAN+rVV10": -3.45, "rev-vdW-DF2": -3.18, "vdW-DF2": -4.16, "RPBE": -3.29}, "in_r²SCAN+rVV10": {"geometry": {"about": "A bond here is a distance within 0.4 Å of the sum of two covalent radii, or 0.3 Å with H.", "binding": "It is bonded to 3 Ti of the surface, in a hollow with no atom of the next layer beneath it. Within the slab 3 Ti–N and 2 Ti–O bonds opened.", "bonds_to_the_surface": {"adsorbate O to surface Ti (which had 3 N and 3 O among its neighbours)": {"ang": [1.82, 2.04, 2.04], "bond_index_ICOBI": [0.94, 0.44, 0.44]}}, "height_of_its_lowest_O_over_the_outermost_O_ang": -0.12, "largest_move_in_the_slab_but_for_H_ang": {"O": 2.96}, "shortest_distance_to_its_periodic_images_ang": 10.35}, "parts_of_the_energy_eV": {"straining_the_slab": 2.95, "joining_the_two_in_those_shapes": -9.23}, "rVV10's_term_within_the_whole_eV": 0.05, "bader_charges_e": {"net_on_the_adsorbate's_atoms": -1.24, "at_its_closest_bonds_before_and_after": {"surface Ti (which had 3 N and 3 O among its neighbours)": [1.99, 2.26]}}, "work_function_clean_and_covered_eV": [3.53, 3.69], "d_band_centre_of_the_clean_site_from_the_fermi_level_eV": {"Ti": 0.75}, "moments_muB": {"free_adsorbate": 2.0, "clean_slab": 0.0, "slab_with_the_adsorbate": 0.0, "of_which_on_the_adsorbate_by_hirshfeld": 0.0}, "vibrations": {"about": "Harmonic and unscaled. The slab is fixed but for atoms bonded to the adsorbate (unless 6.5 or more times as heavy as their partner), so some modes are partly the slab's. The zero-point change is with all of it fixed. The adsorbed list has only modes with over 12% of their kinetic energy on the adsorbate. Modes against the surface are rough, and those under 100 cm⁻¹ aren't listed.", "adsorbed_per_cm": [672], "change_of_zero_point_energy_on_adsorption_eV": 0.08}, "other_relaxed_structures": [{"binding": "It is bonded to 1 Ti of the surface. Within the slab 3 Ti–N bonds opened.", "closest_bonds": ["adsorbate O to surface Ti (which had 3 N and 3 O among its neighbours), 1.62 Å"], "energy_from_the_same_zero_eV": -5.44}], "structure": {"about": "In Å, from the slab's nearest atom, with z along the outward normal.", "cell_ang": [[10.347, 0.0, 0.0], [-5.174, 8.961, 0.0], [0.0, 0.0, 27.0]], "adsorbate": ["O -0.86 -1.50 -0.58"], "nearest_atoms_of_the_slab": ["Ti 0.00 0.00 0.00", "Ti 0.03 -2.94 -1.71", "Ti -2.56 -1.45 -1.71", "N -1.70 -2.95 -2.91", "N 0.89 -1.51 -2.95", "N -1.76 0.02 -2.95", "O 0.02 0.03 1.81", "O -0.84 -4.46 -0.71", "O -3.44 -2.96 -0.71", "O 1.73 -2.96 -0.70", "O -3.42 0.02 -0.70", "O 1.75 0.02 -0.58", "O -0.86 1.53 -0.58", "H -0.35 -0.63 2.40", "Ti -0.83 -1.44 -4.07", "Ti -2.52 -4.37 -1.70", "Ti 2.49 -1.46 -1.77", "Ti -2.51 1.43 -1.77", "N 0.90 1.56 -2.94"]}}, "as_the_other_functionals_relaxed_it": {"rev-vdW-DF2": {"lattice_longer_by_percent": 0.1, "bond_from_its_O_to_Ti_ang": 1.82}, "vdW-DF2": {"lattice_longer_by_percent": 2.5, "bond_from_its_O_to_Ti_ang": 1.85}, "RPBE": {"lattice_longer_by_percent": 1.2, "bond_from_its_O_to_Ti_ang": 1.83}}, "orbital_levels_from_the_vacuum_eV": {"about": "An empty level within 1.2 eV of the vacuum is left out.", "r²SCAN+rVV10": {"free_adsorbate": {"highest_filled": -7.89, "lowest_empty": -5.43}}}, "runs_below": "They are those on the slab with its adsorbate, and any that ran out of memory. The references' had like inputs, and are left out with their warnings. The first steps were stopped after six on purpose, which the DFT code can call a failure.", "run_times": ["relaxations with a learned potential, and not DFT (113 atoms): 17 s on one shared H100.", "search for poses with the learned potential PET-MAD-S 1.6.0 and D3 (113 atoms): 546 s on 16 vCPUs (AMD EPYC).", "r²SCAN+rVV10 first steps from several poses in the DFT code, 2 runs (113 atoms): 243 to 635 s each on 8 vCPUs (AMD EPYC).", "r²SCAN+rVV10 relaxation (113 atoms): 280 s on 8 vCPUs (Intel Xeon).", "r²SCAN+rVV10 forces at displaced structures, for vibrations, in the DFT code (113 atoms): 1,663 s on 8 vCPUs (AMD EPYC).", "r²SCAN+rVV10 single point (113 atoms): 825 s on 16 vCPUs (AMD EPYC).", "r²SCAN+rVV10 single point (113 atoms): 635 s on 8 vCPUs (AMD EPYC).", "rev-vdW-DF2 relaxation (113 atoms): 214 s on 8 vCPUs (AMD EPYC).", "rev-vdW-DF2 single point (113 atoms): 98 s on 8 vCPUs (AMD EPYC).", "vdW-DF2 relaxation (113 atoms): 326 s on 8 vCPUs (Intel Xeon).", "vdW-DF2 single point (113 atoms): 91 s on 8 vCPUs (AMD EPYC).", "RPBE relaxation (113 atoms): 152 s on 8 vCPUs (AMD EPYC).", "RPBE single point (113 atoms): 102 s on 8 vCPUs (AMD EPYC)."]}